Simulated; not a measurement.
{"material": "Nb3Si2", "space_group": "P4/mbm (127)", "method": "Plane-wave PAW DFT in our DFT code, on a perfect, fully ordered crystal, which may really be disordered, or stable only at another pressure or temperature. The main method, r²SCAN, relaxed it at 0 K within its space group, and searched its primitive cell for a lower electronic or magnetic state. Its Fermi surface is in r²SCAN, PBEsol, LAK (the meta-GGA of Lebeda, Aschebrock and Kümmel), HSE06 and r²SCAN with spin–orbit coupling, all from that structure and any moments, with no further search. Spin–orbit coupling is left out unless it's named. The interpolated bands were cut into sheets at a row of energies, for a thermal mean at 295 K, and Chambers's formula was summed over the electrons' semiclassical orbits on them, without magnetic breakdown. Except in any section on phonons, the scattering isn't calculated. Every state is assumed to have either the same mean free path λ or the same relaxation time, whose size then cancels from the weak-field Hall coefficient. In r²SCAN with spin–orbit coupling the sheets are the program's coarser ones, since the run with the usual ones failed. The Hall tensors for assumed scattering in r²SCAN with spin–orbit coupling, at 295 K, and any bands' parts of them, come instead from further runs, in which our own code summed the weak-field limit of Chambers's formula over the sheets' triangles, with no orbits. Those sheets were cut at the usual accuracy, though in r²SCAN with spin–orbit coupling without the program's optional refinement.", "definitions": "The Hall tensor R is that of E = (R B) × J, and is negative for electrons. Its mean is a third of its trace. The Hall density is 1/|eR|, from that mean, and counts the carriers only for a single round pocket. ρλ is the resistivity times an equal path, and its mean is that of the mean conductivity. The Hall mobility is the size of the mean R over the mean resistivity, so in an anisotropic metal it mixes directions. It's left out where the anisotropy is extreme, or puts it above the mobility for every choice of axes. The ballistic conductance is per area of the named plane. x lies along a, y in the plane of a and b, and z at right angles to both.", "tests": "Our tests, as shares of a Hall tensor's largest component (or of 0.5e-10 m³/C, if that is more), for assumed scattering: in the main method, finer meshes and sheets moved about 4,000 metals' tensors at 0 K by a median 0.3%, about one in 100 by over 10%, and the worst by 56%. Our own sum over the triangles stands in for the orbits where the usual sheets failed, where ρλ differs over tenfold between directions, or where the tensors at 0 and 295 K lie very far apart. In PBEsol, VASP with BoltzTraP2 repeated 131 cells of up to 8 atoms within a median 2.5% for equal paths and 5% for equal times, though a tenth were over about 20% off, and the worst 73%. The finer settings moved the mean transverse magnetoresistance at 100 T nm by a median 0.3% of itself and up to 20%, where it's over 0.001%. HSE06's k-mesh is twice as coarse as the others', and neither it nor the phonons' meshes were tested.", "lab_check": "Our Hall coefficients missed their lab check, which was fixed beforehand for equal paths. In 15 nonmagnetic compounds at room temperature, two of them silicides and none an aluminide, the main method's differed from the measured ones by a median 59%, with one sign wrong, and 5 of 14 elements' signs were wrong too. For equal times the compounds' differed by 57%, with no sign wrong. With the phonons' own scattering they differed by 39%, with no sign wrong, in the 14 that gave a value. Most of the measurements are of films or were read off figures, and three doubtful ones were left out. Other studies of three of our worst misses, which we looked for only afterwards, differ from those used by up to tenfold and lie nearer to ours, so these figures may overstate our errors up to twofold.", "series": ["The Nb–Si system: Hall coefficients", "Crystals in P4/mbm with 2+4 Nb and 4 X in the primitive cell: Hall coefficients"], "doubts": ["Some of these results are doubtful; see the notes after them."], "with_the_phonons'_scattering": "Its phonons weren't calculated, so its stability is unchecked too.", "Hall_coefficient_at_295_K_for_assumed_scattering_1e-10_m3_C": {"r²SCAN": {"equal_mean_free_paths": {"field along a": -1.59, "field along c": -3.78, "mean": -2.32}, "equal_relaxation_times": {"field along a": -4.23, "field along c": -5.63, "mean": -4.69}}, "PBEsol": {"equal_mean_free_paths": {"field along a": -1.6, "field along c": -3.18, "mean": -2.12}, "equal_relaxation_times": {"field along a": -4.13, "field along c": -5.22, "mean": -4.49}}, "LAK": {"equal_mean_free_paths": {"field along a": -1.52, "field along c": -4.06, "mean": -2.36}, "equal_relaxation_times": {"field along a": -4.34, "field along c": -5.64, "mean": -4.78}}, "HSE06": {"equal_mean_free_paths": {"field along a": -1.21, "field along c": -4.18, "mean": -2.2}, "equal_relaxation_times": {"field along a": -4.3, "field along c": -5.6, "mean": -4.74}}, "r²SCAN with spin–orbit coupling": {"equal_mean_free_paths": {"field along a": -2.38, "field along c": -4.08, "mean": -2.95}, "equal_relaxation_times": {"field along a": -5.13, "field along c": -6.16, "mean": -5.47}}}, "its_mean_for_equal_paths": {"sign": "All 5 methods with a value have it negative, though they share that assumption.", "range_across_methods_1e-10_m3_C": 0.83, "as_percent_of_their_mean_size": 35.0}, "from_that_mean": {"r²SCAN": {"sign": "as of electrons", "Hall_density_1e22_per_cm3": 2.69, "Hall_density_per_atom": 0.427, "Hall_mobility_for_each_nm_of_path_cm2_V_s": 1.81}, "PBEsol": {"sign": "as of electrons", "Hall_density_1e22_per_cm3": 2.94, "Hall_density_per_atom": 0.467, "Hall_mobility_for_each_nm_of_path_cm2_V_s": 1.72}, "LAK": {"sign": "as of electrons", "Hall_density_1e22_per_cm3": 2.64, "Hall_density_per_atom": 0.419, "Hall_mobility_for_each_nm_of_path_cm2_V_s": 1.8}, "HSE06": {"sign": "as of electrons", "Hall_density_1e22_per_cm3": 2.84, "Hall_density_per_atom": 0.45, "Hall_mobility_for_each_nm_of_path_cm2_V_s": 1.62}, "r²SCAN with spin–orbit coupling": {"sign": "as of electrons", "Hall_density_1e22_per_cm3": 2.12, "Hall_density_per_atom": 0.336, "Hall_mobility_for_each_nm_of_path_cm2_V_s": 2.18}}, "by_band_in_r²SCAN_for_equal_paths": {"about": "The bands near the Fermi level, upwards in energy, but for those with next to no part. Two that a screw axis sticks together on a face of the zone count as one.", "bands": [{"percent_of_the_conductivity": 0.0, "part_of_the_mean_Hall_coefficient_1e-10_m3_C": 0.009}, {"percent_of_the_conductivity": 86.8, "part_of_the_mean_Hall_coefficient_1e-10_m3_C": -0.276}, {"percent_of_the_conductivity": 13.2, "part_of_the_mean_Hall_coefficient_1e-10_m3_C": -2.05}]}, "magnetoresistance": {"about": "The rise of the resistivity in a field, in % and to no finer than 0.001, for equal paths. It depends only on the field times the path. A mean is over fields and currents along x, y and z. These values have no lab check.", "transverse_mean": {"r²SCAN": {"100 T nm": 2.1, "1000 T nm": 38.0}, "PBEsol": {"100 T nm": 2.2, "1000 T nm": 40.0}, "LAK": {"100 T nm": 1.9, "1000 T nm": 37.0}, "HSE06": {"100 T nm": 1.8, "1000 T nm": 36.0}, "r²SCAN with spin–orbit coupling": {"100 T nm": 2.5, "1000 T nm": 49.0}}, "longitudinal_mean": {"r²SCAN": {"100 T nm": 0.91, "1000 T nm": 13.0}, "PBEsol": {"100 T nm": 1.0, "1000 T nm": 15.0}, "LAK": {"100 T nm": 0.83, "1000 T nm": 12.0}, "HSE06": {"100 T nm": 0.73, "1000 T nm": 11.0}, "r²SCAN with spin–orbit coupling": {"100 T nm": 0.7, "1000 T nm": 9.2}}, "in_r²SCAN_at_100_T_nm": {"field along x": {"current along x": 0.87, "current along y": 2.0, "current along z": 2.0}, "field along y": {"current along x": 2.0, "current along y": 0.87, "current along z": 2.0}, "field along z": {"current along x": 2.2, "current along y": 2.2, "current along z": 1.0}}}, "Fermi_surface": {"r²SCAN": {"rho_lambda_1e-16_ohm_m2": {"along a": 11.1, "along c": 18.8, "mean": 12.8}, "mean_speed_1e5_m_s": 4.35, "ballistic_conductance_1e15_S_m2": {"(001)": 0.446, "(100)": 0.646, "(110)": 0.62, "(101)": 0.505, "(111)": 0.533}}, "PBEsol": {"rho_lambda_1e-16_ohm_m2": {"along a": 10.6, "along c": 18.7, "mean": 12.3}, "mean_speed_1e5_m_s": 4.02, "ballistic_conductance_1e15_S_m2": {"(001)": 0.46, "(100)": 0.674, "(110)": 0.652, "(101)": 0.518, "(111)": 0.55}}, "LAK": {"rho_lambda_1e-16_ohm_m2": {"along a": 11.3, "along c": 19.2, "mean": 13.1}, "mean_speed_1e5_m_s": 4.49, "ballistic_conductance_1e15_S_m2": {"(001)": 0.433, "(100)": 0.632, "(110)": 0.603, "(101)": 0.494, "(111)": 0.521}}, "HSE06": {"rho_lambda_1e-16_ohm_m2": {"along a": 11.6, "along c": 20.4, "mean": 13.5}, "mean_speed_1e5_m_s": 5.17, "ballistic_conductance_1e15_S_m2": {"(001)": 0.412, "(100)": 0.617, "(110)": 0.586, "(101)": 0.476, "(111)": 0.502}}, "r²SCAN with spin–orbit coupling": {"rho_lambda_1e-16_ohm_m2": {"along a": 11.7, "along c": 19.4, "mean": 13.5}, "mean_speed_1e5_m_s": 4.31, "ballistic_conductance_1e15_S_m2": {"(001)": 0.426, "(100)": 0.61, "(110)": 0.587, "(101)": 0.483, "(111)": 0.509}}}, "at_0_K": {"Hall_coefficient_1e-10_m3_C": {"r²SCAN": {"equal_mean_free_paths": {"field along a": -0.082, "field along c": -3.74, "mean": -1.3}, "equal_relaxation_times": {"field along a": -3.41, "field along c": -6.01, "mean": -4.28}}}, "largest_change_of_a_component_with_finer_meshes_and_sheets_in_r²SCAN": {"equal_mean_free_paths": {"1e-10_m3_C": 0.005, "percent_of_the_largest_component": 0.1}, "equal_relaxation_times": {"1e-10_m3_C": 0.011, "percent_of_the_largest_component": 0.2}}}, "copper_calculated_likewise": {"Hall_coefficient_at_295_K_1e-10_m3_C": {"with_the_phonons'_scattering": {"r²SCAN": -0.399, "PBEsol": -0.389, "RPBE": -0.477}, "equal_mean_free_paths": {"r²SCAN": -0.357, "PBEsol": -0.358, "LAK": -0.35, "HSE06": -0.375}, "equal_relaxation_times": {"r²SCAN": -0.452, "PBEsol": -0.453, "LAK": -0.444, "HSE06": -0.472}}, "transverse_magnetoresistance_at_100_T_nm_percent": {"r²SCAN": 0.027, "PBEsol": 0.027, "LAK": 0.027, "HSE06": 0.028}}, "structure_in_r²SCAN": {"conventional_cell": {"lengths_A": [6.7297, 6.7297, 3.5053], "angles_deg": [90.0, 90.0, 90.0]}, "primitive_vectors_A": [[6.7297, 0.0, 0.0], [0.0, 6.7297, 0.0], [0.0, 0.0, 3.5053]], "fractional_sites": [["Nb", 0.0, 0.0, 0.0], ["Nb", 0.5, 0.5, 0.0], ["Nb", 0.1717, 0.6717, 0.5], ["Nb", 0.8283, 0.3283, 0.5], ["Nb", 0.3283, 0.1717, 0.5], ["Nb", 0.6717, 0.8283, 0.5], ["Si", 0.3728, 0.8728, 0.0], ["Si", 0.6272, 0.1272, 0.0], ["Si", 0.1272, 0.3728, 0.0], ["Si", 0.8728, 0.6272, 0.0]]}, "notes_on_the_results": {"doubts": ["In HSE06 the program warned of a possible lower state, with a gap or unpaired spins, though true metals can get that warning too. None was searched for."]}, "run_times": ["r²SCAN relaxation of the crystal, with a search for lower electronic states, in our DFT code (10 atoms): 81 s on 32 vCPUs (Intel Xeon).", "r²SCAN Fermi sheets at 295 K, with their orbits in a magnetic field, in our DFT code (10 atoms): 164 s on 16 vCPUs (AMD EPYC 9R45).", "r²SCAN Fermi sheets at 0 K, with their orbits in a magnetic field, in our DFT code, 2 runs (10 atoms): 43 to 65 s each on 16 vCPUs (Intel Xeon).", "PBEsol Fermi sheets at 295 K, with their orbits in a magnetic field, in our DFT code (10 atoms): 248 s on 16 vCPUs (Intel Xeon).", "LAK Fermi sheets at 295 K, with their orbits in a magnetic field, in our DFT code (10 atoms): 149 s on 16 vCPUs (Intel Xeon).", "HSE06 Fermi sheets at 295 K, with their orbits in a magnetic field, in our DFT code (10 atoms): 140 s on 16 vCPUs (Intel Xeon).", "r²SCAN with spin–orbit coupling Fermi sheets at 295 K, with their orbits in a magnetic field, in our DFT code, in which at least one calculation stopped for want of memory: 148 s on 16 vCPUs (Intel Xeon).", "r²SCAN with spin–orbit coupling Fermi sheets at 295 K, with their orbits in a magnetic field, in our DFT code (10 atoms): 32 s on 16 vCPUs (AMD EPYC 9R45).", "r²SCAN with spin–orbit coupling Fermi sheets at 295 K, for the sum over their triangles, in our DFT code (10 atoms): 58 s on 16 vCPUs (AMD EPYC)."]}